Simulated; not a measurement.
{"formula": "CrTaTe4", "space_group": "C2/m", "property": "magnetic ground state among collinear orders", "method": {"name": "r²SCAN+rVV10", "program": "dft", "known_error": "On metals of V to Ni other than oxides and halides in our tests, it told rightly whether a magnet has a net moment or is an antiferromagnet in 82 of 96, made strong magnets' net moments 14% too large on average, and gave moments to 13 of 22 that have no magnetic order. Its competing phases and elements may have used any of our builds. Put on one zero, their energies agreed within 0.13 meV per atom in nine of ten, but about one magnetic run in fifty ended in another state."}, "notes": ["The moments are spins alone, and a site's is that within a sphere whose radius is about 0.4 of its atom's shortest bond.", "A label such as Te1 counts that element's sites, in the structure's order.", "The values with spin–orbit coupling rest on a further run, with no atom moved and the spins started along c. All the others leave it out.", "Plain r²SCAN's moments in the antiferromagnetic metals that we tested were about right where the measured ones are large, but 1 to 2 μB too high where those are about 2 μB or less. Plain r²SCAN also gives moments, small or large, to many metals that have no magnetic order."], "caution": "Some of these results are doubtful; see the notes after them.", "structure": {"cell": {"a": 14.995, "b": 3.773, "c": 6.525, "beta": 115.72}, "sites": [["Cr", "2a", 0, 0, 0], ["Ta", "2d", 0, 0.5, 0.5], ["Te", "4i", 0.1268, 0, 0.4518], ["Te", "4i", 0.376, 0, 0.0377]], "relaxed_in": "r²SCAN+rVV10", "starting_structure": "a calculated one from the Alexandria database"}, "values": {"magnetic_order": "antiferromagnetic", "kind_of_order_is_decided_in_this_method": true, "net_moment_μB_per_formula_unit": 0.0, "site_moments_μB": {"Cr": [3.0, -3.0], "Te1": [0.04, -0.04], "Te2": [0.07, -0.07]}, "with_spin_orbit": {"sizes_of_spin_moments_μB": {"Cr": 3.0}}, "without_it_on_the_same_k_points": {"sizes_of_spin_moments_μB": {"Cr": 3.0}}, "list_of_orders": [{"order": "the ground state's order (spins opposed in none of the Cr–Cr pairs at 3.76 Å, all at 6.56 Å and all at 7.72 Å)", "energy_meV_per_magnetic_atom": -23}, {"order": "spins opposed in none of the Cr–Cr pairs at 3.76 Å, all at 6.56 Å and none at 7.72 Å", "energy_meV_per_magnetic_atom": -23}, {"order": "spins opposed in all of the Cr–Cr pairs at 3.76 Å, none at 6.56 Å and half at 7.72 Å", "energy_meV_per_magnetic_atom": -20}, {"order": "parallel spins", "energy_meV_per_magnetic_atom": 0}]}, "ground_state": {"method": "r²SCAN+rVV10", "program": "dft", "energy_above_hull_meV_per_atom": 18}, "notes_on_the_results": {"notes": ["By their coarse meshes of k-points, the list's energies can be several meV off.", "Spins are parallel out to 3.77 Å, and opposed in all of the Cr–Cr pairs at 6.53 Å and in 2/3 at 7.54 Å. The spins form alternating (001) layers, 5.9 Å apart.", "This is the lowest state found from ten collinear starts. The list's distances and energies, per Cr, are from rougher runs with fewer k-points, on the structure relaxed from parallel spins. With the two compared states relaxed and with the full k-points, this state lies 24 meV per Cr below parallel spins. The list leaves out further states, from +1.2 up.", "Spin–orbit coupling takes the ground state's density of states at the Fermi level from 0.13 to 0.17 per eV per atom."]}}